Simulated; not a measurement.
{"formula": "C6H3Cl2OTl", "space_group": "P2_1/c", "property": "relaxed structure and formation energy", "method": {"name": "r²SCAN+rVV10", "program": "our DFT code", "known_error": "On molecular and organic crystals with hydrogen in our tests, none with a Hubbard U, it put 14 formation energies 0.1 eV per atom below their measured enthalpies, and made volumes 5% too small, on average. Its competing phases and elements may have used any of our builds. Put on one zero, their energies agreed within 0.13 meV per atom in nine of ten, but about one magnetic run in fifty ended in another state."}, "notes": ["A learned potential took the relaxation's first steps, and DFT finished it. No distortion of lower symmetry was looked for, except any that an order of spins or orbitals brings, so the crystal may be unstable against one.", "The values with spin–orbit coupling rest on a further run, with no atom moved. All the others leave it out. In our tests on six compounds, our DFT code and VASP differed by 0.01 eV per atom on average in the coupling's effect on the formation energy.", "The hull is built from a list of measured and predicted phases of these elements, in the same method. Most of those were relaxed by a learned potential and then loosely by DFT, which in a few left the potential's cell as it was.", "Without spin–orbit coupling, which lowers free atoms of Tl, Pb, Bi and Po, the cohesive energy is too high.", "The formation energy leaves out zero-point energy, which matters with so much hydrogen.", "An organic compound can lie far above the hull and still keep, since its bonds change only over high barriers.", "The groups are judged by their atoms' distances, and leave out bonds to metals.", "A label such as H1 counts that element's sites, in the structure's order.", "The formation energy is relative to hcp Tl, H₂ molecules, graphite, O₂ molecules and Cl₂ molecules.", "Another structure of this formula may hold other molecules, as an isomer does, and then isn't a form of the same compound.", "The gap in r²SCAN+rVV10 is typically 20 to 30% too narrow, by our tests.", "With spin–orbit coupling a gap in r²SCAN+rVV10 is usually too narrow, so it needn't be nearer the real one than the gap without."], "structure": {"cell": {"a": 3.808, "b": 19.86, "c": 9.657, "beta": 94.3}, "sites": [["Tl", "4e", 0.24, 0.0747, 0.0988], ["H", "4e", 0.1439, 0.6797, 0.5725], ["H", "4e", 0.2098, 0.1124, 0.4858], ["H", "4e", 0.4064, 0.2311, 0.5197], ["C", "4e", 0.2848, 0.6643, 0.6691], ["C", "4e", 0.3582, 0.7107, 0.7741], ["C", "4e", 0.3549, 0.1275, 0.5816], ["C", "4e", 0.3863, 0.5963, 0.6866], ["C", "4e", 0.4293, 0.0803, 0.6851], ["C", "4e", 0.4622, 0.194, 0.6004], ["O", "4e", 0.3197, 0.5519, 0.5871], ["Cl", "4e", 0.2097, 0.7068, 0.2471], ["Cl", "4e", 0.282, 0.5021, 0.1583]], "relaxed_in": "r²SCAN+rVV10", "before_relaxation": {"source": "a measured one from the Crystallography Open Database", "space_group": "P2_1/c", "cell": {"a": 3.888, "b": 19.885, "c": 9.75, "beta": 94.92}, "sites": [["Tl", "4e", 0.2446, 0.074, 0.0952], ["H", "4e", 0.1606, 0.678, 0.5854], ["H", "4e", 0.2293, 0.114, 0.5007], ["H", "4e", 0.4237, 0.2257, 0.5309], ["C", "4e", 0.2809, 0.664, 0.6694], ["C", "4e", 0.3526, 0.7099, 0.7744], ["C", "4e", 0.3571, 0.1271, 0.5838], ["C", "4e", 0.3856, 0.5965, 0.6867], ["C", "4e", 0.4318, 0.0805, 0.687], ["C", "4e", 0.4687, 0.1932, 0.6015], ["O", "4e", 0.3237, 0.5517, 0.586], ["Cl", "4e", 0.2042, 0.7072, 0.2475], ["Cl", "4e", 0.2817, 0.502, 0.1602]]}}, "values": {"formation_energy_eV_per_atom": -0.221, "energy_above_hull_meV_per_atom": 339, "cohesive_energy_eV_per_atom": 4.92, "band_gap_eV": 3.15, "gap_is_direct": false, "least_direct_gap_eV": 3.31, "density_g_per_cm3": 3.34, "volume_Å3_per_atom": 14.01, "magnetic_order": "none", "formation_energy_with_spin_orbit_eV_per_atom": -0.208, "band_gap_with_spin_orbit_eV": 2.95, "least_direct_gap_with_spin_orbit_eV": 3.12, "covalent_groups_of_non_metals_per_formula_unit": {"C6H3Cl2O": 1}, "dimensions_of_bonding": 1, "is_polar": false, "nearest_neighbours_Å": {"H–C": 1.08, "C–O": 1.32, "C–C": 1.38, "C–Cl": 1.74, "Tl–O": 2.53}, "neighbours": {"Tl": "3 O (1 at 2.53, 1 at 2.59 and 1 at 2.72 Å) and 1 Cl at 3.20 Å [TlO₃Cl, all to one side, with angles of 61 to 142°; 2 more Cl at 3.50 to 3.52 Å]", "H1, H2 and H3": "1 C at 1.08 Å", "C1, C3 and C6": "1 H at 1.08 Å and 2 C at 1.38 to 1.41 Å (C–C–C 118 to 121°)", "C2 and C5": "2 C at 1.38 to 1.41 Å (123° apart) and 1 Cl at 1.74 to 1.75 Å", "C4": "1 O at 1.32 Å and 2 C at 1.41 Å", "O": "1 C at 1.32 Å and 3 Tl (1 at 2.53, 1 at 2.59 and 1 at 2.72 Å)", "Cl1": "1 C at 1.75 Å", "Cl2": "1 C at 1.74 Å and 1 Tl at 3.20 Å (C–Cl–Tl 99°)"}, "shortest_distances_of_other_pairs_Å": {"Tl–C": 3.22, "Tl–Tl": 3.81}, "lowest_mixture_of_other_formulas": [{"formula": "C", "share_of_atoms": 0.462}, {"formula": "(H3O)Cl", "space_group": "R3m", "share_of_atoms": 0.385, "formation_energy_eV_per_atom": -0.969, "structure_is_from": "the Materials Project"}, {"formula": "TlCl", "space_group": "Pm-3m", "share_of_atoms": 0.154, "formation_energy_eV_per_atom": -1.214, "structure_is_from": "the Materials Project"}], "energy_above_that_mixture_meV_per_atom": 339}, "measured": ["Measured at 100 K: a = 3.888 Å, b = 19.885 Å, c = 9.750 Å and β = 94.92° (Akhbari and Morsali, CrystEngComm, 2011; COD 7207346). The relaxed volume is 3.0% smaller. In the measured cell, the relaxed fractional coordinates put every atom but H within 0.05 Å of its measured place, and every H within 0.17 Å. A measured place of H is often rough, above all where it was found with X-rays, which hardly see H and put it too near the atom that it is bonded to.", "Measured: volume 14.44 Å³/atom (100 K, diffraction)."], "notes_on_the_results": {"notes": ["Through its 3 O and 1 Cl, Tl shares edges with 2 Tl, and corners with 2 Tl (Tl–O–Tl 92°). That count leaves out C.", "The strongest bonds, judged by their lengths, form chains, and the shortest contact between those is H–H at 2.66 Å. Between atoms other than H it is Tl–Cl at 3.52 Å.", "Another structure of this formula, in space group I4_1/a, lies 3 meV per atom above the crystal, which counts as a tie, and has nearly the same volume.", "The relaxed crystal is itself among the listed phases, and the Materials Project or the COD lists a sample in its space group.", "No moments survive from a start with parallel spins.", "The band gap is indirect, from the zone-boundary point k = (0, 0, 0.5) to a point near k = (0.48, 0.08, 0.27). The least direct gap lies at the zone-boundary point k = (0.5, 0, 0). Here k is in the reciprocal axes of the conventional cell."]}, "run_times": {"relaxation_and_ground_state": ["The learned potential PET-MAD, first guess at the structure, which DFT may not use (52 atoms): 27 s on 4 vCPUs (AMD EPYC).", "Our DFT code, r²SCAN+rVV10 single point, 2 runs (52 atoms): 12 s (10 k-points) and 15 s (12 k-points, spin-polarised) on 16 vCPUs (AMD EPYC).", "Our DFT code, r²SCAN+rVV10 relaxation, 2 runs (52 atoms): 24 s (54 k-points, 2 steps) and 30 s (12 k-points, 10 steps) on 16 vCPUs (AMD EPYC).", "Our DFT code, r²SCAN+rVV10 single point with band energies, 3 runs (52 atoms, 16 k-points): from 20 s (bands at 27 k-points) to 26 s (bands at 48 k-points) on 16 vCPUs (AMD EPYC), summing to 68 s.", "Our DFT code, r²SCAN+rVV10+SOC single point with band energies, 2 runs (52 atoms, 10 k-points): 29 s (bands at 13 k-points) and 30 s (with a search for the band edges over many further k-points) on 16 vCPUs (AMD EPYC).", "Together these used 57 vCPU-minutes."]}}